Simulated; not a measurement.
{"formula": "HoCu3Mn4O12", "space_group": "Im-3", "property": "plasma frequency and Fermi velocity", "method": {"name": "r²SCAN+U (U = 3 eV on Cu and 1.7 eV on Mn)", "program": "Our DFT code and BoltzTraP2 26.3.1", "known_error": "In our tests on 28 metals, its plasma frequencies missed the measured ones by 13% in the median and were mostly too high, most of all in the magnets Fe and FeSn, at 1.7 and 2.6 times the measured."}, "notes": ["BoltzTraP2 interpolated the bands from 76 irreducible k-points. The sums over the Fermi surface are at 300 K, without spin–orbit coupling. The plasma frequency is Drude's, unscreened. All electrons are taken to have one mean free path λ, which isn't calculated. Correlations that make electrons heavier are left out.", "These figures depend on the U, and this method can leave a real Mott insulator metallic.", "These are the figures of the magnetic order that is given, and can change much with that order.", "The remaining notes are on the crystal's structure and ground state.", "Ho is calculated as trivalent, with its 4f electrons held in the core, so their moment and levels are left out. Its PAW file is pslibrary's, regenerated with an added f projector that was set by agreement with VASP.", "r²SCAN+U can choose the wrong magnetic order, or give one to a crystal that really has none."], "caution": "The crystal's structure or ground state is in some doubt; see the notes after the results.", "values": {"plasma_frequency_eV": 2.04, "rms_fermi_velocity_1e5_m_per_s": 3.35, "resistivity_times_mean_free_path_1e-16_ohm_m2": 41.8, "spin_polarisation_of_current_percent": 100}, "structure": {"cell": {"a": 7.251}, "sites": [["Ho", "2a", 0, 0, 0], ["Cu", "6b", 0, 0.5, 0.5], ["Mn", "8c", 0.25, 0.25, 0.25], ["O", "24g", 0, 0.1777, 0.2967]], "relaxed_in": "r²SCAN+U (U = 3 eV on Cu and 1.7 eV on Mn)", "starting_structure": "a calculated one from the Materials Project"}, "ground_state": {"method": "r²SCAN+U", "program": "our DFT code", "energy_above_hull_meV_per_atom": 6, "magnetic_order_without_4f_moments": "ferrimagnetic"}, "notes_on_the_results": {"notes": ["The mean plasma frequency is 2.04 eV for the majority spin and 0.00 eV for the minority spin, which add in squares. In these sums the two spins have 0.14 and 0.00 states per eV and atom. With one relaxation time, the current's spin polarisation is 100%, in favour of the majority spin.", "The remaining notes are on the crystal's structure and ground state.", "The ground state's Fermi level lies about 0.6 eV above a gap of about 0.4 eV, with 1 electron between them for every 20 atoms.", "The crystal comes out as a metal with its U, which suits insulators: a U favours moments, and an order of charges or orbitals that would open a gap can be missed."]}, "run_times": {"this_property": ["Our DFT code, r²SCAN+U single point with band energies, 3 runs (20 atoms, 8×8×8 k-mesh, spin-polarised): from 18 s (bands at 35 k-points) to 46 s (bands at 320 k-points) on 16 vCPUs (AMD EPYC), summing to 88 s.", "BoltzTraP2, band interpolation and Boltzmann transport, 2 runs (20 atoms, 5 bands): 4 s (35 irreducible k-points) and 4 s (76 irreducible k-points) on 4 vCPUs (Intel Xeon).", "Together these used 24 vCPU-minutes."]}}